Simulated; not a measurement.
{"formula": "TiVMoCo", "space_group": "F-43m", "property": "plasma frequency and Fermi velocity", "method": {"name": "r²SCAN", "program": "The DFT code and BoltzTraP2 26.3.1", "known_error": "In our tests on 28 metals, its plasma frequencies missed the measured ones by 13% in the median and were mostly too high, most of all in the magnets Fe and FeSn, at 1.7 and 2.6 times the measured."}, "notes": ["BoltzTraP2 interpolated the bands from 432 irreducible k-points. The sums over the Fermi surface are at 300 K, without spin–orbit coupling. The plasma frequency is Drude's, unscreened. All electrons are taken to have one mean free path λ, which isn't calculated. Correlations that make electrons heavier are left out.", "These are the figures of the magnetic order that is given, and can change much with that order.", "The remaining notes are on the crystal's structure and ground state.", "r²SCAN puts the magnetic metals Cr, Fe and Co too low in energy beside many of their compounds, so one that has been made can seem unstable, most of all where that element is among its competing phases.", "r²SCAN can give a metal moments that are too large, or that the real one lacks, and can choose the wrong order."], "structure": {"cell": {"a": 6.013}, "sites": [["Ti", "4a", 0, 0, 0], ["V", "4b", 0.5, 0.5, 0.5], ["Mo", "4c", 0.25, 0.25, 0.25], ["Co", "4d", 0.75, 0.75, 0.75]], "relaxed_in": "r²SCAN", "starting_structure": "a calculated one from the Alexandria database"}, "values": {"plasma_frequency_eV": 3.09, "rms_fermi_velocity_1e5_m_per_s": 3.53, "resistivity_times_mean_free_path_1e-16_ohm_m2": 19.5}, "ground_state": {"method": "r²SCAN", "program": "dft", "energy_above_hull_meV_per_atom": 102, "magnetic_order": "antiferromagnetic"}, "notes_on_the_results": {"notes": ["On their own k-mesh, these sums have 0.40 states per eV and atom at the Fermi level."]}, "run_times": {"this_property": ["r²SCAN single point with band energies, 5 runs (8 atoms, 768 k-points, spin-polarised): from 16 s (bands at 75 k-points) to 27 s (bands at 320 k-points) on 16 vCPUs (AMD EPYC), summing to 1.9 min.", "BoltzTraP2, band interpolation and Boltzmann transport, 3 runs (8 atoms, 14 bands): from 4 s (75 irreducible k-points) to 7 s (432 irreducible k-points) on 4 vCPUs (AMD EPYC), summing to 15 s.", "Together these used 31 vCPU-minutes."]}}